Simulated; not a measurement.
{"formula": "Cs2SiH4F2", "space_group": "C2/m", "property": "spin–orbit splittings at the band edges", "method": {"name": "r²SCAN with spin–orbit coupling", "program": "dft", "known_error": "In our tests on 11 semiconductors with no atom heavier than tellurium, r²SCAN's split-off energies were typically 5% under the measured ones (in Carrier and Wei, arXiv:cond-mat/0403409), while its gaps are usually too narrow, and its spin splittings have had only one test against measurement (Sakano et al., arXiv:1205.3005)."}, "notes": ["The bands, and so the gap, were made self-consistent with spin–orbit coupling, with no atom moved.", "The crystal has an inversion, which with time reversal keeps every level twofold, so no band's spins are split.", "Coordinates of k are in the reciprocal axes of the conventional cell.", "The remaining notes are on the crystal's structure and ground state.", "The gap in r²SCAN is typically 20 to 30% too narrow, by our tests."], "structure": {"cell": {"a": 10.121, "b": 6.006, "c": 4.958, "beta": 92.89}, "sites": [["Cs", "4i", 0.3292, 0, 0.7232], ["Si", "2a", 0, 0, 0], ["H", "8j", 0.0595, 0.1863, 0.8172], ["F", "4i", 0.1498, 0, 0.2047]], "relaxed_in": "r²SCAN", "starting_structure": "a calculated one from the Alexandria database"}, "values": {"r²SCAN_gap_without_the_coupling_eV": 3.89, "r²SCAN_gap_with_the_coupling_eV": 3.89, "valence_top_at": "zone-boundary point k = (1, 0, 0)", "conduction_bottom_at": "near k = (0.54, 0, 0.07)", "valence_spin_splitting_meV": 0, "valence_spin_splitting_coefficient_α_eV_Å": 0, "conduction_spin_splitting_meV": 0, "conduction_spin_splitting_coefficient_α_eV_Å": 0}, "ground_state": {"method": "r²SCAN", "program": "dft", "energy_above_hull_meV_per_atom": 37, "magnetic_order": "none"}, "notes_on_the_results": {"notes": ["Without the coupling, neither edge is a threefold level that lies clear of the other bands, so no split-off energy is given."]}, "run_times": {"this_property": ["r²SCAN+SOC single point with band energies (9 atoms, 72 k-points, with a search for the band edges over many further k-points): 7 s on 16 vCPUs (Intel Xeon)."]}}